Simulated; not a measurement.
{"formula": "AgGaCr4S8", "space_group": "F-43m", "property": "refractive index and optical absorption", "method": {"name": "r²SCAN by independent particles, moved to HSE06's gap, without excitons, local fields, phonons or spin–orbit coupling", "program": "dft", "known_error": "We have no test on magnets, and in our tests on 54 other crystals with direct gaps over 1.2 eV, it missed the refractive index measured below the gap by 3% on average."}, "notes": ["In a magnet one shift for all transitions is crude, and those within an ion's own shell, which colour many such crystals, are missing. Its magnetic order, with its orbitals, has less symmetry than the given structure, and so adds to any difference between polarisations. Domains, or warmth, would average that part out.", "HSE06 can open a false gap in a magnetic chalcogenide, pnictide or intermetallic compound of V, Cr, Fe, Co or Ni that is really a metal, or make a real gap far too wide: in one of our tests three times the measured one.", "The onsets share the error of HSE06's gap. In our tests on 44 magnetic insulators of 3d metals, HSE06 missed the measured gap, mostly an edge of absorption, by 0.7 eV on average, and was usually too wide.", "The remaining notes are on the crystal's structure and ground state.", "r²SCAN can choose the wrong magnetic order, or give one to a crystal that really has none."], "caution": "Some of these results are doubtful; see the notes after them.", "values": {"refractive_index_at_long_wavelengths": 2.93, "electronic_permittivity": 8.56, "refractive_index_at_589_nm": 3.43, "abbe_number": null, "onset_of_direct_absorption_at_1_per_μm_eV": 1.93, "onset_above_band_gap_eV": 0.13, "onset_of_direct_absorption_at_10_per_μm_eV": 2.5, "direct_absorption_at_589_nm_per_μm": 1.3, "efficiency_of_an_ideal_solar_cell_0.5_μm_thick_by_direct_absorption_percent": 21.7}, "structure": {"cell": {"a": 10.099}, "sites": [["Ag", "4a", 0, 0, 0], ["Ga", "4c", 0.25, 0.25, 0.25], ["Cr", "16e", 0.6283, 0.6283, 0.6283], ["S", "16e", 0.3829, 0.3829, 0.3829], ["S", "16e", 0.8608, 0.8608, 0.8608]], "relaxed_in": "r²SCAN", "starting_structure": "a calculated one, made by putting other elements into a structure from the Materials Project or the Crystallography Open Database and relaxing it with the learned potential PET-OMat"}, "ground_state": {"method": "r²SCAN", "program": "dft", "energy_above_hull_meV_per_atom": 0, "magnetic_order": "antiferromagnetic"}, "notes_on_the_results": {"notes": ["Every transition is moved up by 0.55 eV, which makes the least direct gap 1.81 eV, as in HSE06. That is also its band gap.", "The transition across r²SCAN's least direct gap is weak: its Kane energy 2|p|²/m is 0.61 eV, as a mean over polarisations. That is summed over the 3 transitions within about 0.03 eV of the lowest. The first transition at that point whose mean Kane energy is 1 eV or more lies 1.13 eV higher.", "Some polarisation reaches 1 per μm at 1.83 eV, and at 2.25 eV all of them do, a spread of 0.42 eV.", "Up to 9 eV, the mean ε₂, smoothed, has peaks of 9.3 at 3.2 eV, 11 at 4.5 eV and 8.4 at 6.0 eV.", "Light of 589 nm lies above the direct gap, so the index there is the real part of a complex one, which we haven't tested and which can change fast with the wavelength. The mean index rises by 0.8034 from 656 to 486 nm, for an Abbe number of 3.0, which doesn't count, since the crystal absorbs at or near those wavelengths.", "Sunlight (AM1.5G) offers 19.5 mA/cm² above the band gap of 1.81 eV, of which a film 500 nm thick on a mirror, with no reflection at its front, absorbs 15.7. With only the radiative loss of a perfect absorber with that gap, a film's efficiency would be 21.7%.", "The order of its spins splits polarisations that the given structure makes alike, so the spread of the onsets is unsure, and the birefringence may owe something to that order.", "The remaining notes are on the crystal's structure and ground state.", "In its magnetic order, a distortion strains the crystal by up to 0.2%, which is averaged out in the structure that is given.", "Without a U, the gap in r²SCAN of a compound with moments on an open d shell can be several times too narrow."]}, "run_times": {"this_property": ["HSE06 single point with band energies (28 atoms, 18 k-points, bands at 4 k-points, spin-polarised): 83 s on 16 vCPUs (AMD EPYC).", "r²SCAN single point with independent-particle optics, 2 runs (28 atoms, 108 k-points, spin-polarised): 84 s (1 k-point for the optics, 79 empty bands) and 20 min (141 empty bands) on 16 vCPUs (AMD EPYC).", "Together these used 6.1 vCPU-hours."]}}